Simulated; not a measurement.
{"formula": "VPd2Pt", "space_group": "I4/mmm", "property": "magnetocrystalline anisotropy and orbital moments", "method": {"name": "r²SCAN with spin–orbit coupling, in the projected form, by second variation, summed by tetrahedra", "program": "dft", "known_error": "On 20 ferromagnetic metals in our tests, given their measured structures and orders, it had the measured easy direction for 16 and the anisotropy constant within a factor of two for 10, but another order can reverse its sign. r²SCAN has no unique form for spins that can tilt. On 60 random magnets with small cells, in the DFT code but with smearing, older PAW data and coarser k-meshes, the spin–orbit part in its multicollinear form, which we trust less, differed from the projected form's by a median of 21%, and had the other sign for 6. In the projected form, second variation came within 10% of self-consistent runs for 56 of the 58 of those that had both."}, "notes": ["With so heavy an element, second variation can be a third off a self-consistent result.", "The anisotropy is for 0 K, and includes the dipolar energy. We haven't tested the orbital moments against measurements.", "The remaining notes are on the crystal's structure and ground state.", "r²SCAN can give a metal moments that are too large, or that the real one lacks, and can choose the wrong order."], "values": {"anisotropy_constant_MJ_per_m3": 4.42, "anisotropy_energy_meV_per_magnetic_atom": 1.6, "easy_axis": "[1 −1 0]", "hard_axis": "c", "direction_is_clear_of_the_k_point_error": true, "orbital_moments_μB": {"spins along [1 −1 0]": {"V": 0.022, "Pt": -0.029}, "spins along [110]": {"V": -0.018, "Pt": 0.034}}}, "structure": {"cell": {"a": 3.832, "c": 7.937}, "sites": [["V", "2a", 0, 0, 0], ["Pd", "4d", 0, 0.5, 0.25], ["Pt", "2b", 0, 0, 0.5]], "relaxed_in": "r²SCAN", "starting_structure": "a calculated one from the Open Quantum Materials Database"}, "ground_state": {"method": "r²SCAN", "program": "dft", "energy_above_hull_meV_per_atom": 30, "magnetic_order": "antiferromagnetic"}, "notes_on_the_results": {"notes": ["In the calculated order, spins are opposed in all of the V–V pairs at 3.83 Å and in half at 4.81 Å. The real crystal's pattern can be another.", "Spin–orbit coupling is added to the collinear state by second variation. In r²SCAN the spin moments within atomic spheres are V ±1.47, Pt ±0.06 μB.", "The easiest direction is [1 −1 0]. Spins along [110] cost 1.61 meV per magnetic atom more, and along c, the hardest, 1.73. The barrier between the first two is K = 4.42 MJ/m³, to within about 0.17 from the k-points and how they are summed. The order has less symmetry than the crystal, and this is for the domain whose spins are reversed by the shortest step along [1 −1 1] and kept by that along [111].", "In meV per magnetic atom, the energy along [110] less that along [1 −1 0] is made of +1.63 from spin–orbit coupling in second variation with smearing, −0.02 from removing the smearing and +0.00 from the dipolar fields between the atoms (without a sample's shape). Half the change in each element's spin–orbit energy is V −0.25, Pd −0.01, Pt +1.75. That splits what two elements cause together equally between them, and would add up to the first part if second order were exact.", "Orbital moments are means over a site's atoms, projected on orthogonalised (Löwdin) atomic orbitals, in second variation, and positive where parallel to the atom's spin.", "The dipolar part is summed over the spin density of the run without spin–orbit coupling. It leaves out each atom's field on itself, taking an atom to be all the points that lie nearest to it.", "In its projected form, r²SCAN sees the spin density only along the direction that is being tested, so a tilt of the spins away from that direction has no exchange field.", "The finest k-mesh has 3,072 points. The directions' energies are summed on it by tetrahedra, which have no smearing but converge more slowly with the k-mesh. The density, the spin and orbital moments and the elements' shares have a Gaussian smearing of 0.1 eV. The PAW data and the cutoff, of 627 eV, are the defaults of the DFT code."]}, "run_times": {"this_property": ["r²SCAN single point (8 atoms, 384 k-points, spin-polarised): 75 s on 4 vCPUs (Intel Xeon).", "NumPy and SciPy, dipolar sum over the spin density: 8 s on 4 vCPUs (Intel Xeon).", "r²SCAN single point with force-theorem magnetic anisotropy, continued from the converged state (8 atoms, 384 k-points, 3,072-point k-mesh for the non-self-consistent bands, spin-polarised): 9.4 min on 4 vCPUs (Intel Xeon).", "Together these used 43 vCPU-minutes."]}}